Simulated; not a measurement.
{"formula": "Ca2GeO4", "space_group": "I4/mmm", "property": "dielectric response", "method": {"name": "r²SCAN perturbation theory, at 0 K", "program": "dft", "known_error": "In our tests against measurements, in r²SCAN, electronic permittivities of main-group and closed-shell compounds were typically 4% too high (65 crystals), and static ones from 20 to 40 were 16% off (20, mostly measured at room temperature)."}, "notes": ["The indices and the reflectance, at normal incidence, hold well below the gap and above the vibrations, and the polarisability is by Clausius and Mossotti's relation. A single permittivity is a mean over directions, and the single index and the reflectance follow from the mean electronic permittivity. The principal indices are listed lowest first, and the birefringence is their spread.", "Tensors have x along a and y in the plane of a and b, and a Born tensor is that of the atom at its site's listed position, with a row for each direction of the field. An element's sites are numbered in the structure's order.", "The listed frequencies are harmonic, at Γ and transverse, with each degenerate set given once. Stability away from Γ wasn't calculated.", "The remaining notes are on the crystal's structure and ground state.", "A real form can lie above another if it is made at high pressure or temperature. DFT can also misrank two forms, as r²SCAN puts rutile above anatase, and hcp Co above bcc.", "The gap in r²SCAN is typically 20 to 30% too narrow, by our tests."], "values": {"static_permittivity": 20.8, "electronic_permittivity": 3.68, "ionic_permittivity": 17.2, "refractive_index": 1.92, "principal_refractive_indices": [1.911, 1.911, 1.93], "birefringence": 0.019, "reflectance_below_the_gap": 0.099, "electronic_polarisability_Å3_per_formula_unit": 9.16, "static_permittivity_tensor": [[25.3, 0, 0], [0, 25.3, 0], [0, 0, 12.0]], "electronic_permittivity_tensor": [[3.65, 0, 0], [0, 3.65, 0], [0, 0, 3.72]], "born_charges_e": [{"site": "Ca", "mean": 2.43, "tensor": [[2.34, 0, 0], [0, 2.34, 0], [0, 0, 2.61]]}, {"site": "Ge", "mean": 4.15, "tensor": [[4.35, 0, 0], [0, 4.35, 0], [0, 0, 3.74]]}, {"site": "O1", "mean": -2.29, "tensor": [[-1.85, 0, 0], [0, -3.33, 0], [0, 0, -1.71]]}, {"site": "O2", "mean": -2.21, "tensor": [[-1.92, 0, 0], [0, -1.92, 0], [0, 0, -2.77]]}], "infrared_active_frequencies_cm-1": [158, 263, 272, 310, 388, 597, 728], "permittivity_that_each_adds": [10.6, 1.25, 0.18, 3.26, 1.18, 0.31, 0.33], "other_optical_frequencies_cm-1": [155, 310, 314, 326, 626], "highest_polar_longitudinal_frequency_cm-1": 808}, "structure": {"cell": {"a": 3.73, "c": 11.706}, "sites": [["Ca", "4e", 0, 0, 0.3543], ["Ge", "2a", 0, 0, 0], ["O", "4c", 0, 0.5, 0], ["O", "4e", 0, 0, 0.1614]], "relaxed_in": "r²SCAN", "starting_structure": "a calculated one from the Materials Project"}, "ground_state": {"method": "r²SCAN", "program": "dft", "energy_above_hull_meV_per_atom": 99, "magnetic_order": "none"}, "notes_on_the_results": {"notes": ["Of the 17.2 that the ions add to the mean permittivity, 10.6 comes from the vibration at 158 cm⁻¹ (kinetic energy 57% Ca and 34% O) and 3.26 from that at 310 cm⁻¹ (60% O and 39% Ge). The polar vibrations' mean frequency, weighted by what each adds and taken over inverse squares, is 187 cm⁻¹.", "The lowest optical vibration's kinetic energy is 97% Ca, and the highest one's 96% O.", "The structure's symmetry forbids piezoelectricity.", "The remaining notes are on the crystal's structure and ground state.", "The crystal lies 99 meV per atom above another structure of this formula, a measured one (COD 2104154) in space group Pnma."]}, "run_times": {"this_property": ["r²SCAN DFPT Γ-point phonons, permittivity and Born charges with their ground state (7 atoms, 100 k-points, 240-point k-mesh for the field's response in a reduced basis): 3.9 min on 4 vCPUs (AMD EPYC)."]}}